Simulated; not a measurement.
{"formula": "RbAgBe2F6", "space_group": "C2/c", "property": "band gap", "method": {"name": "HSE06, without phonons or spin–orbit coupling, but for the values that name the coupling", "program": "dft"}, "notes": ["Coordinates of k are in the reciprocal axes of the conventional cell."], "structure": {"cell": {"a": 10.26, "b": 10.534, "c": 5.03, "beta": 94.84}, "sites": [["Rb", "4e", 0, 0.1857, 0.25], ["Ag", "4e", 0, 0.6033, 0.25], ["Be", "8f", 0.2188, 0.0818, 0.7812], ["F", "8f", 0.1329, 0.4134, 0.1953], ["F", "8f", 0.148, 0.2076, 0.7588], ["F", "8f", 0.17, 0.0034, 0.0268]], "relaxed_in": "r²SCAN", "starting_structure": "a calculated one from the Alexandria database"}, "values": {"band_gap_eV": 5.3, "gap_type": "indirect", "valence_top_at": "zone-boundary point k = (0, 1, 0)", "conduction_bottom_at": "Γ", "least_direct_gap_eV": 5.49, "least_direct_gap_at": "Γ", "band_gap_with_spin_orbit_eV": 5.2}, "ground_state": {"method": "r²SCAN", "program": "dft", "energy_above_hull_meV_per_atom": 13, "band_gap_eV": 3.71, "magnetic_order": "none"}, "notes_on_the_results": {"notes": ["The gap with spin–orbit coupling is HSE06's, less the 0.10 eV that the coupling takes from the gap in r²SCAN on this structure."], "on_the_method": {"known_error": "In our tests on ten ionic halides to which it gave 4 to 6 eV, HSE06 was 1.1 to 2.6 eV narrower than the measured band gap."}}, "run_times": {"this_property": ["HSE06 single point with band energies (20 atoms, 24 k-points, bands at 3 k-points): 23 s on 16 vCPUs (Intel Xeon).", "r²SCAN+SOC single point with band energies (20 atoms, 30 k-points, with a search for the band edges over many further k-points): 26 s on 16 vCPUs (AMD EPYC).", "Together these used 13 vCPU-minutes.", "Of these, the runs added for a study of the band edges with spin–orbit coupling (methods run: r²SCAN+SOC) used 6.9 vCPU-minutes.", "A calculation may also rest on runs that weren't added for it."]}}